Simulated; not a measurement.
{"formula": "K5Nb(CN)8", "space_group": "I-4", "property": "second-order optical susceptibility", "method": {"name": "r²SCAN perturbation theory to third order, for the electrons at low frequency with the ions held", "program": "The DFT code, with our own scripts for the figures over directions", "known_error": "In our tests on 17 crystals with gaps over 1.5 eV in r²SCAN, a main entry was typically 15% from the one measured with infrared light and at worst 3 times it, in NaNO₂, and small entries were far rougher."}, "notes": ["The response has local fields but no excitons, and keeps r²SCAN's own gap, which is about 2.0 eV on its k-mesh, though a mesh can miss the band edges.", "d is half of χ⁽²⁾, in Voigt's notation with x, y and z along a, b and c. Symmetry, and Kleinman's at low frequency, gives the entries that aren't listed, and all change sign in the inverted crystal.", "A powder's d is Kurtz and Perry's root mean square over orientations, which ignores phase matching. The largest d is a size, without its sign.", "Miller's ratio is the powder's d over the cube of the mean linear susceptibility.", "The CN groups are held in one orientation here. In a real crystal such groups often turn or are disordered, which can average their share of the effect away.", "The remaining notes are on the crystal's structure and ground state.", "The gap in r²SCAN is typically 20 to 30% too narrow, by our tests."], "caution": "Some of these results are doubtful; see the notes after them.", "structure": {"cell": {"a": 9.197, "c": 9.091}, "sites": [["K", "2a", 0, 0, 0], ["K", "8g", 0.1283, 0.2313, 0.6447], ["Nb", "2c", 0, 0.5, 0.25], ["C", "8g", 0.0341, 0.364, 0.0465], ["C", "8g", 0.0651, 0.274, 0.3077], ["N", "8g", 0.0471, 0.2963, 0.9387], ["N", "8g", 0.1006, 0.1536, 0.3303]], "relaxed_in": "r²SCAN", "starting_structure": "a measured one from the Crystallography Open Database"}, "values": {"powder_d_pm_per_V": 0.52, "largest_d_with_pump_and_harmonic_polarised_alike_pm_per_V": 0.71, "light_polarised_for_that_d": "at θ = 55° from z and φ = −6° from x", "d_pm_per_V": {"d31": 0.61, "d14": -0.12}, "refractive_indices_for_light_polarised": {"across c": 1.71, "along c": 1.669}, "miller_ratio_pm_per_V": 0.079}, "ground_state": {"method": "r²SCAN", "program": "dft", "energy_above_hull_meV_per_atom": 141, "magnetic_order": "none"}, "notes_on_the_results": {"notes": ["A polar vibration, at 10i cm⁻¹, is too near zero to tell whether the crystal would distort."]}, "run_times": {"this_property": ["r²SCAN DFPT Raman tensors and χ⁽²⁾ with their ground state (22 atoms, 3×3×3 k-mesh, further k-points of its own for the field's response): 2.0 min on 16 vCPUs (Intel Xeon)."]}}